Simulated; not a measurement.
{"formula": "Ca2AlTaO6", "space_group": "P2_1/c", "property": "the electronic and static permittivities, Born charges and optical vibrations at Γ", "method": {"name": "the dielectric response, starting from the crystal as relaxed in revPBE+D3", "program": "our DFT code", "run_in": "revPBE+D3", "as_run": ["Our DFT code calculated the response to a field and the vibrations at Γ by perturbation theory in revPBE+D3, for the relaxed crystal."], "by_quantity": ["birefringence: revPBE+D3, of the electrons alone, at long wavelengths; in size", "refractive index: revPBE+D3, of the electrons alone, at long wavelengths"], "in_general": "Perturbation theory gives the electronic permittivity and, except in most magnets, the Born charges. Where it can't take the ground state's functional, another stands in. Harmonic vibrations give the ions' part. Against measurements, r²SCAN's electronic permittivity was typically 5% off (HSE06's 2%), at worst 31% high or 66% low, and the top frequency 3%. Across 120 crystals, r²SCAN's static permittivity was typically 4% off below 20, and 21% above. Our DFT code gives the electrons' response and force constants. A repeat uses VASP. Our own scripts take slopes where runs give only forces or Berry phases, impose symmetry and sum rules, find the modes, and apply Gonze and Lee's formulas."}, "notes": ["Our DFT code calculated the response to a field and the vibrations at Γ by perturbation theory in revPBE+D3, for the relaxed crystal."], "values": {"electronic_permittivity": 4.28, "static_permittivity": 21.6, "refractive_index": 2.069, "birefringence": 0.017, "lowest_optical_vibration_at_Γ_in_cm⁻¹": 104, "highest_vibration_at_Γ_without_the_longitudinal_shift_in_cm⁻¹": 833, "highest_vibration_at_Γ_with_the_longitudinal_shift_in_cm⁻¹": 833}, "structure": {"cell": {"a": 5.366, "b": 5.436, "c": 9.313, "beta": 125.05}, "sites": [["Ca", "4e", 0.2412, 0.0372, 0.7489], ["Al", "2a", 0, 0, 0], ["Ta", "2d", 0.5, 0, 0.5], ["O", "4e", 0.1671, 0.2158, 0.4613], ["O", "4e", 0.2451, 0.7072, 0.4606], ["O", "4e", 0.32, 0.017, 0.245]], "relaxed_in": "revPBE+D3", "starting_structure": "a calculated one from the Open Quantum Materials Database"}, "notes_on_the_results": {"notes": ["Electronic permittivity ε∞, with the ions held: 4.27 along b, and from 4.25 to 4.32 in the plane of a and c, with a mean of 4.28. Well below the gap and above the vibrations, the mean gives a refractive index of 2.069, and the birefringence is 0.017.", "Born charges in e, as means over directions: Ca +2.49, Al +3.84, Ta +6.02, O1 −2.47 (principal values −3.69, −1.86 and −1.84), O2 −2.48 (principal values −3.79, −1.85 and −1.81), O3 −2.48 (principal values −3.73, −1.95 and −1.75).", "Static permittivity, with the ions free and the cell held: 22.0 along b, and from 20.5 to 22.3 in the plane of a and c, with a mean of 21.6. Of the 17.3 that the ions add to the mean, 2.91 comes from the vibration at 266 cm⁻¹ (kinetic energy 64% O and 31% Ta), 2.66 from that at 275 cm⁻¹ (68% O and 24% Ta) and 2.61 from that at 265 cm⁻¹ (64% O and 28% Ta). The lowest vibration that adds 0.1 or more is at 175 cm⁻¹ (51% Ca, 35% O and 10% Al), and adds 1.25. The polar vibrations' mean frequency, weighted by what each adds and taken over inverse squares, is 249 cm⁻¹.", "Optical vibrations at Γ, without the longitudinal shift, run from 104 to 833 cm⁻¹, and number 57. The lowest one's kinetic energy is 69% Ta, 18% Ca and 11% O, and the highest one's 100% O. With the field that a long polar wave brings, the polar vibrations reach 779 cm⁻¹ at most, so the highest frequency is still the 833 of one that isn't polar."]}, "run_times": {"this_calculation": ["Our DFT code, revPBE+D3 DFPT Γ-point phonons, permittivity and Born charges with their ground state (20 atoms, 36 k-points, further k-points of its own for the field's response): 23 s on 16 vCPUs (AMD EPYC)."]}}